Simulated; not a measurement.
{"series": "Core levels of the products of the adsorption of compounds of S on Si(100)-(2×1), with one H on each dimer atom", "what_changes": "the ligands", "about": "These values are gathered from the members' own records, and the series may have further members that aren't given here. A pair of members is compared in the methods that have both. The methods disagree on it if two put it in opposite orders, each by more than any stated margin, and it's otherwise too close to tell if one is within that margin. Signs are counted likewise. A percentage is null where the mean size is within the margin. Agreement between methods doesn't show that they're right.", "quantities": [{"quantity": "shift of the named atom's line from the free molecule's, in eV", "methods_and_checks": ["Plane-wave PAW DFT in VASP 6.6.1, as the difference of total energies with and without a core hole, corrected on a surface for the hole's periodic images. Each functional takes the same structure, which r²SCAN+rVV10 in our DFT code relaxed, mostly from a learned potential's proposal. Each element's binding energies are tied to one measured line, so the functionals' agreement on their size shows little, and it's their changes between members that test them. The runs have a frozen core, and on our test molecules r²SCAN's 2p shifts of Al, Si, P and S were on average 6 to 7% larger than all-electron PySCF's, by up to 0.6 eV, and some metals' were off by as large a share or more. A small shift whose initial- and final-state parts nearly cancel can be off by a larger one. A member with unlike atoms of an element gives the sort that its note names. Unless the quantity names an element, that atom can be of another element from one member to the next, as the one that binds comes first. Outside metals each face has its own zero, its vacuum level, so a change of binding energy between faces includes that of their potentials, and spectra wouldn't show it as it stands. Members can differ in their site and coverage, and their own records have the known errors."], "members": [{"member": "SOCl2", "note": "2p3/2 of Cl, bonded to Si of the surface; counted from free SOCl2's Cl bonded to S; its sort is unchecked against measurements", "r²SCAN": -2.44, "HSE06": -2.5, "PBEsol": -2.47}, {"member": "SF4", "note": "2p3/2 of S in F2S, bonded to 2 F, and to 2 Si of the surface; counted from free SF4's S bonded to 4 F; its own record has a doubt; its sort is unchecked against measurements. Its energy was slow to settle, probably as electrons drifted into a level that the hole pulls down, so every functional's value may include some or all of that transfer.", "r²SCAN": -8.37, "HSE06": -8.56, "PBEsol": -8.14}, {"member": "SF6", "note": "1s of F, bonded to Si of the surface; counted from free SF6's F bonded to S; its sort is unchecked against measurements", "r²SCAN": -4.12, "HSE06": -4.23, "PBEsol": -4.14}], "agreement": {"margin": 0.1, "all methods": {"on_each_member's_sign": {"agree": 3, "disagree": 0}, "on_each_pair's_order": {"agree": 3, "disagree": 0}}, "HSE06 against r²SCAN": {"on_each_member's_sign": {"agree": 3, "disagree": 0}, "on_each_pair's_order": {"agree": 3, "disagree": 0}, "mean_difference": -0.12, "mean_absolute_difference_as_percent_of_the_mean_size": 2.4, "mean_absolute_difference_in_changes_between_members_as_percent_of_their_mean_size": 2.2}, "PBEsol against r²SCAN": {"on_each_member's_sign": {"agree": 3, "disagree": 0}, "on_each_pair's_order": {"agree": 3, "disagree": 0}, "mean_difference": 0.06, "mean_absolute_difference_as_percent_of_the_mean_size": 1.9, "mean_absolute_difference_in_changes_between_members_as_percent_of_their_mean_size": 4.4}}}, {"quantity": "S 2p3/2 binding energy from the clean face's vacuum level, in eV", "methods_and_checks": ["Plane-wave PAW DFT in VASP 6.6.1, as the difference of total energies with and without a core hole, corrected on a surface for the hole's periodic images. Each functional takes the same structure, which r²SCAN+rVV10 in our DFT code relaxed, mostly from a learned potential's proposal. Each element's binding energies are tied to one measured line, so the functionals' agreement on their size shows little, and it's their changes between members that test them. The runs have a frozen core, and on our test molecules r²SCAN's 2p shifts of Al, Si, P and S were on average 6 to 7% larger than all-electron PySCF's, by up to 0.6 eV, and some metals' were off by as large a share or more. A small shift whose initial- and final-state parts nearly cancel can be off by a larger one. A member with unlike atoms of an element gives the sort that its note names. Unless the quantity names an element, that atom can be of another element from one member to the next, as the one that binds comes first. Outside metals each face has its own zero, its vacuum level, so a change of binding energy between faces includes that of their potentials, and spectra wouldn't show it as it stands. Members can differ in their site and coverage, and their own records have the known errors."], "members": [{"member": "SOCl2", "note": "2p3/2 of S in ClOS, bonded to O and Cl; its own record has a doubt; its sort is unchecked against measurements. Its energy was slow to settle, probably as electrons drifted into a level that the hole pulls down, so every functional's value may include some or all of that transfer.", "r²SCAN": 169.33, "HSE06": 169.51, "PBEsol": 169.24}, {"member": "SF4", "note": "2p3/2 of S in F2S, bonded to 2 F, and to 2 Si of the surface; its own record has a doubt; its sort is unchecked against measurements. Its energy was slow to settle, probably as electrons drifted into a level that the hole pulls down, so every functional's value may include some or all of that transfer.", "r²SCAN": 169.04, "HSE06": 169.2, "PBEsol": 168.91}, {"member": "SF6", "note": "2p3/2 of S in F4S (which has no bond to the surface), bonded to 4 F; its own record has a doubt; its sort is unchecked against measurements. Its energy was slow to settle, probably as electrons drifted into a level that the hole pulls down, so every functional's value may include some or all of that transfer.", "HSE06": 174.65, "PBEsol": 173.69}]}, {"quantity": "shift from the substrate's own line, of a surface atom that the species has changed, in eV", "methods_and_checks": ["Plane-wave PAW DFT in VASP 6.6.1, as the difference of total energies with and without a core hole, corrected on a surface for the hole's periodic images. Each functional takes the same structure, which r²SCAN+rVV10 in our DFT code relaxed, mostly from a learned potential's proposal. Each element's binding energies are tied to one measured line, so the functionals' agreement on their size shows little, and it's their changes between members that test them. The runs have a frozen core, and on our test molecules r²SCAN's 2p shifts of Al, Si, P and S were on average 6 to 7% larger than all-electron PySCF's, by up to 0.6 eV, and some metals' were off by as large a share or more. A small shift whose initial- and final-state parts nearly cancel can be off by a larger one. A member with unlike atoms of an element gives the sort that its note names. Unless the quantity names an element, that atom can be of another element from one member to the next, as the one that binds comes first. Outside metals each face has its own zero, its vacuum level, so a change of binding energy between faces includes that of their potentials, and spectra wouldn't show it as it stands. Members can differ in their site and coverage, and their own records have the known errors."], "members": [{"member": "SOCl2", "note": "2p3/2 of surface Si bonded to H and 2 Si, and to O of the species; its sort is unchecked against measurements", "r²SCAN": 1.11, "HSE06": 1.1, "PBEsol": 0.95}, {"member": "SF4", "note": "2p3/2 of surface Si bonded to 2 Si, and to 2 F of the species; its sort is unchecked against measurements", "r²SCAN": 2.29, "HSE06": 2.31, "PBEsol": 2.07}, {"member": "SF6", "note": "2p3/2 of surface Si bonded to 2 Si, and to 2 F of the species; its sort is unchecked against measurements", "r²SCAN": 2.38, "HSE06": 2.39, "PBEsol": 2.12}], "agreement": {"margin": 0.1, "all methods": {"on_each_member's_sign": {"agree": 3, "disagree": 0}, "on_each_pair's_order": {"agree": 2, "disagree": 0, "too_close_to_tell": 1}}, "HSE06 against r²SCAN": {"on_each_member's_sign": {"agree": 3, "disagree": 0}, "on_each_pair's_order": {"agree": 2, "disagree": 0, "too_close_to_tell": 1}, "mean_difference": 0.00667, "mean_absolute_difference_as_percent_of_the_mean_size": 0.7, "mean_absolute_difference_in_changes_between_members_as_percent_of_their_mean_size": 2.4}, "PBEsol against r²SCAN": {"on_each_member's_sign": {"agree": 3, "disagree": 0}, "on_each_pair's_order": {"agree": 2, "disagree": 0, "too_close_to_tell": 1}, "mean_difference": -0.213, "mean_absolute_difference_as_percent_of_the_mean_size": 11.1, "mean_absolute_difference_in_changes_between_members_as_percent_of_their_mean_size": 7.9}}}, {"quantity": "F 1s binding energy from the clean face's vacuum level, in eV", "methods_and_checks": ["Plane-wave PAW DFT in VASP 6.6.1, as the difference of total energies with and without a core hole, corrected on a surface for the hole's periodic images. Each functional takes the same structure, which r²SCAN+rVV10 in our DFT code relaxed, mostly from a learned potential's proposal. Each element's binding energies are tied to one measured line, so the functionals' agreement on their size shows little, and it's their changes between members that test them. The runs have a frozen core, and on our test molecules r²SCAN's 2p shifts of Al, Si, P and S were on average 6 to 7% larger than all-electron PySCF's, by up to 0.6 eV, and some metals' were off by as large a share or more. A small shift whose initial- and final-state parts nearly cancel can be off by a larger one. A member with unlike atoms of an element gives the sort that its note names. Unless the quantity names an element, that atom can be of another element from one member to the next, as the one that binds comes first. Outside metals each face has its own zero, its vacuum level, so a change of binding energy between faces includes that of their potentials, and spectra wouldn't show it as it stands. Members can differ in their site and coverage, and their own records have the known errors."], "members": [{"member": "SF4", "note": "1s of F, bonded to Si of the surface; its sort is unchecked against measurements", "r²SCAN": 690.23, "HSE06": 690.13, "PBEsol": 690.18}, {"member": "SF6", "note": "1s of F, bonded to Si of the surface; its sort is unchecked against measurements", "r²SCAN": 690.76, "HSE06": 690.66, "PBEsol": 690.65}], "agreement": {"margin": 0.1, "all methods": {"on_each_member's_sign": {"agree": 2, "disagree": 0}, "on_each_pair's_order": {"agree": 1, "disagree": 0}}, "HSE06 against r²SCAN": {"on_each_member's_sign": {"agree": 2, "disagree": 0}, "on_each_pair's_order": {"agree": 1, "disagree": 0}, "mean_difference": -0.1, "mean_absolute_difference_as_percent_of_the_mean_size": 0.0, "mean_absolute_difference_in_changes_between_members_as_percent_of_their_mean_size": 0.0}, "PBEsol against r²SCAN": {"on_each_member's_sign": {"agree": 2, "disagree": 0}, "on_each_pair's_order": {"agree": 1, "disagree": 0}, "mean_difference": -0.08, "mean_absolute_difference_as_percent_of_the_mean_size": 0.0, "mean_absolute_difference_in_changes_between_members_as_percent_of_their_mean_size": 11.3}}}]}